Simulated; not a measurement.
{"formula": "CuO", "space_group": "P4_2/mmc", "property": "relaxed structure and ground state", "method": {"name": "PBE", "program": "dft", "in_general": "The crystal is relaxed with density functional theory in a plane-wave PAW code, using PBE, a GGA functional, with spin. DFT starts from a learned potential's guess (PET-MAD or PET-OMat) where that lies near the starting structure, and from the starting structure too where the guess goes far. A few collinear magnetic orders are tried wherever a moment survives, and the relaxation keeps the starting symmetry unless such an order lowers it. All this is at 0 K, for perfectly ordered crystals, without zero-point energy, spin–orbit coupling, a Hubbard U or long-range dispersion forces."}, "values": {"volume_Å3_per_atom": 11.2, "density_g_per_cm3": 5.9, "formation_energy_eV_per_atom": -0.57, "band_gap_eV": 0.0, "magnetic_order": "none"}, "structure": {"cell": {"a": 2.949, "c": 5.151}, "sites": [["Cu", "2c", 0, 0.5, 0], ["O", "2e", 0, 0, 0.25]], "relaxed_in": "PBE", "starting_structure": "a measured one from the Crystallography Open Database", "before_relaxation": {"space_group": "C2/c", "cell": {"a": 4.684, "b": 3.423, "c": 5.129, "beta": 99.54}, "sites": [["Cu", "4c", 0.25, 0.25, 0], ["O", "4e", 0, 0.0816, 0.25]]}}, "measured": ["The calculation began from the structure of COD 7212242 (Volanti et al., CrystEngComm, 2010, doi:10.1039/b922978g)."], "notes_on_the_results": {"notes": ["Relaxed CuO: space group P4_2/mmc, 4 atoms in the primitive cell, 11.20 Å³ per atom, 5.90 g/cm³", "The crystal began in space group C2/c with 4 atoms in the primitive cell, and ended within 0.03 Å of this higher symmetry.", "Neighbours: Cu has 4 O at 1.96 Å [CuO₄ square, angles 82 to 98°]. O has 4 Cu at 1.96 Å. The shortest Cu–Cu distance is 2.95 Å.", "DFT ends in this structure both from the starting structure and from a learned potential's guess.", "Formation energy: −0.570 eV per atom, from fcc Cu (space group Fm-3m) and O₂ molecules.", "Magnetism: no moments. No lower state came from starting with parallel or opposed spins.", "Band gap (PBE): none, so it is a metal. The density of states at the Fermi level, averaged over about 0.1 eV, is 0.55 per eV per atom."]}, "run_times": {"this_calculation": ["PBE single point, 18 runs: from 3 s (4 atoms, 384 k-points, light settings) to 11 s (8 atoms, 192 k-points, spin-polarised, light settings) on 4 vCPUs (AMD EPYC), summing to 1.8 min.", "PBE relaxation, 4 runs (4 atoms): from 6 s (324 k-points, 2 steps) to 12 s (980 k-points, 8 steps) on 4 vCPUs (AMD EPYC), summing to 40 s.", "PBE single point with band energies (4 atoms, 968 k-points, bands at 403 k-points): 8 s on 4 vCPUs (AMD EPYC).", "Together these used 11 vCPU-minutes."]}}